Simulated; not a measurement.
{"formula": "NaH2I3", "space_group": "Cmc2_1", "property": "electric field gradients and quadrupole couplings", "method": {"name": "r²SCAN+rVV10", "program": "dft", "known_error": "In our tests on 74 crystals, 83 quadrupole couplings of various elements lay typically 10% from the measured ones, and within 25% four times in five, though small ones can be far off."}, "notes": ["The gradients are for atoms at rest. Vzz is the tensor's principal value of largest size. A coupling is the size of eQVzz/h, for the isotope's tabulated quadrupole moment Q (Stone, IAEA, INDC(NDS)-0833, 2021). A site's number counts its element's sites in the structure's order.", "Spin–orbit coupling is left out, which can move the gradients at and beside I. In our tests it moved some heavy elements' by next to nothing, and Bi's in Bi₂Se₃ by over half.", "Our tests had no ²H.", "The remaining notes are on the crystal's structure and ground state.", "The gap of a halide in r²SCAN+rVV10 is typically 25 to 35% too narrow, by our tests.", "With spin–orbit coupling a gap in r²SCAN+rVV10 is usually too narrow, so it needn't be nearer the real one than the gap without."], "structure": {"cell": {"a": 19.61, "b": 6.146, "c": 6.157}, "sites": [["Na", "4a", 0, 0.2549, 0], ["H", "8b", 0.1698, 0.0657, 0.1967], ["I", "4a", 0, 0.2458, 0.5007], ["I", "8b", 0.17, 0.2586, 0.0136]], "relaxed_in": "r²SCAN+rVV10", "starting_structure": "a calculated one from the Alexandria database"}, "values": {"sites": {"Na": {"Vzz_1e21_V_per_m2": 0.95, "asymmetry": 0.03, "isotope": "23Na", "quadrupole_coupling_size_MHz": 2.39, "highest_NQR_line_MHz": 1.2}, "H": {"Vzz_1e21_V_per_m2": 1.36, "asymmetry": 0.01, "isotope": "2H", "quadrupole_coupling_size_MHz": 0.094, "highest_NQR_line_MHz": 0.071}, "I1": {"Vzz_1e21_V_per_m2": -5.88, "asymmetry": 0.02, "Vzz_axis": "along a", "isotope": "127I", "quadrupole_coupling_size_MHz": 97.9, "highest_NQR_line_MHz": 29.4}, "I2": {"Vzz_1e21_V_per_m2": 92.1, "asymmetry": 0.08, "Vzz_axis": "towards a neighbouring H", "isotope": "127I", "quadrupole_coupling_size_MHz": 1531, "highest_NQR_line_MHz": 459}}}, "ground_state": {"method": "r²SCAN+rVV10", "program": "dft", "energy_above_hull_meV_per_atom": 43, "magnetic_order": "none"}, "notes_on_the_results": {"notes": ["By Löwdin's projections, I1's p orbital along the axis of Vzz holds 1.98 electrons, and the two across it 1.89 each on average; I2's p orbital along the axis of Vzz holds 1.22 electrons, and the two across it 1.95 each on average. These counts move charge from anions to cations, so they compare only between sites with like neighbours, and to about 0.03 electron. In our tests such counts followed large changes of a gradient, but not always those of about 10%."]}, "run_times": {"this_property": ["r²SCAN+rVV10 single point with electric field gradients (12 atoms, 100 k-points): 43 s on 4 vCPUs (Intel Xeon).", "r²SCAN+rVV10 single point (12 atoms, 100 k-points): 61 s on 4 vCPUs (Intel Xeon).", "Together these used 6.9 vCPU-minutes."]}}